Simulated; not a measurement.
{"formula": "Rb2RuBrCl5", "space_group": "I4mm", "property": "refractive index and optical absorption", "method": {"name": "r²SCAN+rVV10 by independent particles, moved to HSE06's gap, without excitons, local fields, phonons or spin–orbit coupling", "program": "dft", "known_error": "We have no test on magnets, and in our tests on 54 other crystals with direct gaps over 1.2 eV, it missed the refractive index measured below the gap by 3% on average."}, "notes": ["The onsets share the error of HSE06's gap. In our one test on a magnet of a 4d or 5d metal HSE06's gap was about 2 eV wider than the measured one, and in 44 magnetic insulators of 3d metals it missed by 0.7 eV on average.", "The remaining notes are on the crystal's structure and ground state.", "Without a U, the gap in r²SCAN+rVV10 of a compound with moments on an open d shell can be several times too narrow.", "r²SCAN+rVV10 can choose the wrong magnetic order, or give one to a crystal that really has none."], "caution": "Some of these results are doubtful; see the notes after them.", "values": {"refractive_index_at_long_wavelengths": 2.01, "electronic_permittivity": 4.03, "refractive_index_at_589_nm": 1.76, "refractive_index_at_589_nm_by_polarisation": {"across c": 1.87, "along c": 1.51}, "birefringence_at_long_wavelengths": 0.06, "birefringence_at_589_nm": 0.657, "abbe_number": null, "onset_of_direct_absorption_at_1_per_μm_eV": 1.78, "onset_above_band_gap_eV": 0.1, "onset_of_direct_absorption_at_10_per_μm_eV": 1.92, "direct_absorption_at_589_nm_per_μm": 1.3, "efficiency_of_an_ideal_solar_cell_0.5_μm_thick_by_direct_absorption_percent": 19.1}, "structure": {"cell": {"a": 6.973, "c": 10.018}, "sites": [["Rb", "4b", 0, 0.5, 0], ["Ru", "2a", 0, 0, 0.2505], ["Br", "2a", 0, 0, 0.0022], ["Cl", "2a", 0, 0, 0.4863], ["Cl", "8c", 0.2365, 0.2365, 0.2498]], "relaxed_in": "r²SCAN+rVV10", "starting_structure": "a calculated one from the Alexandria database"}, "ground_state": {"method": "r²SCAN+rVV10", "program": "dft", "energy_above_hull_meV_per_atom": 3, "magnetic_order": "antiferromagnetic"}, "notes_on_the_results": {"notes": ["Every transition is moved up by 1.34 eV, which makes the least direct gap 1.74 eV, as in HSE06. The band gap in HSE06 is 1.68 eV, and without phonons nothing is absorbed between the two.", "The transition across r²SCAN+rVV10's least direct gap is forbidden or nearly so: its Kane energy 2|p|²/m is under 0.01 eV. No transition at that point up to 3.0 eV higher has a mean Kane energy of 1 eV.", "Some polarisation reaches 1 per μm at 1.76 eV, and at 1.89 eV all of them do, a spread of 0.12 eV. By axis, it is first reached at 1.79 eV across c and 1.77 eV along c.", "Up to 9 eV, the mean ε₂, smoothed by 0.1 eV, has 6 peaks, of which the lowest in energy and the most prominent are 1.6 at 2.0 eV, 2.4 at 3.7 eV, 3.7 at 5.5 eV and 3.0 at 6.7 eV.", "Light of 589 nm lies above the direct gap, so the index there is the real part of a complex one, which we haven't tested and which can change fast with the wavelength. The mean index doesn't rise from 656 nm to 486, where it is 2.45 and 1.88, so it has no Abbe number.", "Sunlight (AM1.5G) offers 23.0 mA/cm² above the band gap of 1.68 eV, of which a film 500 nm thick on a mirror, with no reflection at its front, absorbs 15.1 by direct transitions. With only the radiative loss of a perfect absorber with that gap, a film's efficiency would be 19.1%. That is as uncertain as the absorption near the edge.", "The shift exceeds the gap that it corrects, so the strength of the absorption near the edge is uncertain. Where that absorption is strong, the index is uncertain too, even at long wavelengths. In a magnet one shift for all transitions is crude, and those within an ion's own shell, which colour many such crystals, are missing. Its magnetic order, with its orbitals, has less symmetry than the given structure, and so adds to any difference between polarisations. Domains, or warmth, would average that part out.", "The order of its spins splits polarisations that the given structure makes alike, so the spread of the onsets is unsure, and the birefringence may owe something to that order.", "The remaining notes are on the crystal's structure and ground state.", "In its magnetic order, a distortion strains the crystal by up to 0.2%, which is averaged out in the structure that is given.", "The ground state leaves out spin–orbit coupling, which is strong on Ru, and can change or remove the moments, and with them the order and any gap."]}, "run_times": {"this_property": ["HSE06 single point with band energies (36 atoms, 6 k-points, bands at 7 k-points, spin-polarised): 4.2 min on 32 vCPUs (Intel Xeon).", "r²SCAN+rVV10 single point with independent-particle optics (36 atoms, 48 k-points, 346 bands, k·p interpolation between the k-points, spin-polarised): 12 min on 16 vCPUs (Intel Xeon).", "r²SCAN+rVV10 single point with independent-particle optics (36 atoms, 48 k-points, 1 k-point for the optics, 66 empty bands, spin-polarised): 27 min on 16 vCPUs (Intel Xeon).", "Together these used 13 vCPU-hours."]}}